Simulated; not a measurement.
{"formula": "NiPdPt2O6", "space_group": "Cmmm", "property": "electronic permittivity and Born charges", "method": {"name": "HSE06 perturbation theory, with the ions held, on the structure from r²SCAN+U (U = 2.4 eV on Ni), in its magnetic order", "program": "dft", "known_error": "In our tests of HSE06 on 15 magnetic insulators, beside four in which it gave no value or didn't finish, the electronic permittivity was typically 6% from the measured one, and no crystal's mean error was much over 10%, except in two compounds of Eu, whose values were 20 and 51% too high."}, "notes": ["The indices and the reflectance, at normal incidence, hold well below the gap and above the vibrations, and the polarisability is by Clausius and Mossotti's relation. A single permittivity is a mean over directions, and the single index and the reflectance follow from the mean electronic permittivity. The principal indices are listed lowest first, and the birefringence is their spread.", "Tensors have x along a and y in the plane of a and b, and a Born tensor is that of the atom at its site's listed position, with a row for each direction of the field. An element's sites are numbered in the structure's order.", "The structure's stability wasn't tested in HSE06.", "The values leave out spin–orbit coupling.", "The remaining notes are on the crystal's structure and ground state.", "In our tests on oxides of divalent Mn or Ni, the gap in r²SCAN with a U was mostly too narrow, by up to 1.8 eV.", "r²SCAN+U can choose the wrong magnetic order, or give one to a crystal that really has none."], "caution": "Some of these results are doubtful; see the notes after them.", "values": {"electronic_permittivity": 7.31, "refractive_index": 2.7, "principal_refractive_indices": [2.63, 2.693, 2.786], "birefringence": 0.156, "reflectance_below_the_gap": 0.212, "electronic_polarisability_Å3_per_formula_unit": 17.9, "electronic_permittivity_tensor": [[7.25, 0, 0], [0, 6.92, 0], [0, 0, 7.76]], "born_charges_e": [{"site": "Ni", "mean": 2.35, "tensor": [[1.59, 0, 0], [0, 3.36, 0], [0, 0, 2.1]]}, {"site": "Pd", "mean": 1.29, "tensor": [[2.34, 0, 0], [0, 2.18, 0], [0, 0, -0.64]]}, {"site": "Pt", "mean": 3.06, "tensor": [[2.47, 1.46, 0], [1.0, 1.79, 0], [0, 0, 4.93]]}, {"site": "O1", "mean": -1.68, "tensor": [[-2.79, 0, 0], [0, -1.38, 0], [0, 0, -0.86]]}, {"site": "O2", "mean": -1.61, "tensor": [[-0.82, 0.64, 0], [0.6, -1.59, 0], [0, 0, -2.4]]}]}, "structure": {"cell": {"a": 7.124, "b": 9.904, "c": 3.144}, "sites": [["Ni", "2a", 0, 0, 0], ["Pd", "2b", 0.5, 0, 0], ["Pt", "4f", 0.25, 0.25, 0.5], ["O", "4j", 0, 0.1471, 0.5], ["O", "8p", 0.2101, 0.3723, 0]], "relaxed_in": "r²SCAN+U (U = 2.4 eV on Ni)", "starting_structure": "a calculated one, made by putting other elements into a structure from the Materials Project or the Crystallography Open Database and relaxing it with the learned potential PET-OMat"}, "ground_state": {"method": "r²SCAN+U", "program": "dft", "energy_above_hull_meV_per_atom": 0, "magnetic_order": "antiferromagnetic"}, "notes_on_the_results": {"notes": ["Where the gap without exact exchange is narrow or closed, as it is here, HSE06's electronic permittivity can be far off."]}, "run_times": {"this_property": ["HSE06 single point (20 atoms, 45 k-points, spin-polarised): 55 s on 16 vCPUs (AMD EPYC).", "HSE06 DFPT permittivity and Born charges with their ground state (20 atoms, 45 k-points, further k-points of its own for the field's response, spin-polarised): 5.3 min on 32 vCPUs (AMD EPYC).", "Together these used 3.1 vCPU-hours."]}}